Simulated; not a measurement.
{"formula": "Nd4O4Se3", "space_group": "Amm2", "property": "refractive index and optical absorption", "method": {"name": "r²SCAN by independent particles, moved to HSE06's gap, without excitons, local fields, phonons or spin–orbit coupling", "program": "our DFT code"}, "notes": ["Local fields, which are strong in a molecule or a molecular ion, would lower the index most along its bonds, and can halve the birefringence. The 4f electrons of Nd are held in the core, so every transition from or to them is missing, and the real crystal can absorb light below these onsets.", "The onsets share the error of HSE06's gap. In our tests on six semiconductors with 4f electrons in the core, HSE06's gap was narrower than the measured one, mostly an edge of absorption, by 0.35 eV on average and by up to 0.6.", "Coordinates of k are in the reciprocal axes of the conventional cell.", "The remaining notes are on the crystal's structure and ground state.", "Nd is calculated as trivalent, with its 4f electrons held in the core, so their moment and levels are left out. Its PAW file is pslibrary's, regenerated with an added f projector that was set by agreement with VASP.", "The gap in r²SCAN is typically 20 to 30% too narrow, by our tests."], "values": {"refractive_index_at_long_wavelengths": 2.63, "electronic_permittivity": 6.92, "refractive_index_at_589_nm": 3.17, "refractive_index_at_589_nm_by_polarisation": {"along a": 4.37, "along b": 2.41, "along c": 2.29}, "birefringence_at_long_wavelengths": 1.022, "birefringence_at_589_nm": 2.071, "abbe_number": null, "onset_of_direct_absorption_at_1_per_μm_eV": 2.37, "onset_above_band_gap_eV": 0.17, "onset_of_direct_absorption_at_10_per_μm_eV": 2.47, "direct_absorption_at_589_nm_per_μm": 0, "efficiency_of_an_ideal_solar_cell_0.5_μm_thick_by_direct_absorption_percent": 14.0}, "structure": {"cell": {"a": 8.494, "b": 4.016, "c": 12.955}, "sites": [["Nd", "2a", 0, 0, 0], ["Nd", "2b", 0.5, 0, 0.017], ["Nd", "4c", 0.2367, 0, 0.6827], ["O", "2a", 0, 0, 0.5875], ["O", "2b", 0.5, 0, 0.6151], ["O", "4c", 0.244, 0, 0.087], ["Se", "2a", 0, 0, 0.3112], ["Se", "4c", 0.3541, 0, 0.3551]], "relaxed_in": "r²SCAN", "starting_structure": "a measured one from the Crystallography Open Database"}, "measured": ["The measured optical gap is about 1.9 eV, at an unstated temperature, by diffuse reflectance, taken here to be of the form with space group Amm2 (Strobel et al., Inorganic Chemistry, 2008). The calculation holds the 4f electrons of Nd in the core, and so leaves out their levels, which may set a measured gap.", "A measured optical gap includes the effect of vibrations, which usually narrow it, by as much as 1 eV in the widest gaps. The exciton's binding lowers it too, and only some calculations include that. It can lie above a calculated one where the gap is indirect or forbidden, or where it is read from a Tauc plot, which depends on the kind of transition that is assumed."], "ground_state": {"method": "r²SCAN", "program": "our DFT code", "energy_above_hull_meV_per_atom": 0, "magnetic_order_without_4f_moments": "none"}, "notes_on_the_results": {"notes": ["Every transition is moved up by 0.50 eV, which makes the least direct gap 2.23 eV, as in HSE06. The band gap in HSE06 is 2.20 eV, and without phonons nothing is absorbed between the two.", "The transition across r²SCAN's least direct gap, at the zone-boundary point k = (0.5, 0, 0), is weak: its Kane energy 2|p|²/m is 0.02 eV, as a mean over polarisations (0.00 along a, 0.05 along b and 0.00 along c). The first transition at that point whose mean Kane energy is 1 eV or more lies 0.16 eV higher.", "Some polarisation reaches 1 per μm at 2.35 eV, and at 3.58 eV all of them do, a spread of 1.22 eV. By axis, it is first reached at 2.35 eV along a, 3.58 eV along b and 3.57 eV along c.", "Up to 9 eV, the mean ε₂, smoothed, has peaks of 15 at 2.7 eV and 8.2 at 7.1 eV.", "The mean index rises by 1.6419 from 656 to 486 nm, for an Abbe number of 1.3, which doesn't count, since the crystal absorbs at or near those wavelengths.", "Sunlight (AM1.5G) offers 10.7 mA/cm² above the band gap of 2.20 eV, of which a film 500 nm thick on a mirror, with no reflection at its front, absorbs 8.1. With only the radiative loss of a perfect absorber with that gap, a film's efficiency would be 14.0%."], "on_the_method": {"known_error": "We have no test with 4f electrons held in the core, and in our tests on 54 other crystals with direct gaps over 1.2 eV, it missed the refractive index measured below the gap by 3% on average."}}, "run_times": {"this_property": ["Our DFT code, HSE06 single point with band energies (11 atoms, 48 k-points, bands at 2 k-points): 79 s on 16 vCPUs (AMD EPYC).", "Our DFT code, r²SCAN single point with independent-particle optics, 2 runs (11 atoms, 96 k-points): 16 s (1 k-point for the optics, 39 empty bands) and 2.0 min (63 empty bands) on 4 vCPUs (AMD EPYC).", "Together these used 30 vCPU-minutes."]}}